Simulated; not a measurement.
{"formula": "Cu3Ga3Te4Se2", "space_group": "C2", "property": "point defect", "of": {"defect": "N on Te's site", "site": ["Te", "4c", 0.0812, 0.2501, 0.5629]}, "method": {"name": "DD-RSH-CAM supercell at one k-point, with the atoms held where r²SCAN+rVV10 left them after a search in PBEsol, and corrected for its size", "program": "VASP 6.6.1, with our DFT code for the band gap and the permittivities, and pydefect 0.10.1 for the correction", "known_error": "Four deep acceptors' levels were 0.4 to 1.2 eV deeper than measured."}, "notes": ["Only the nearest neighbours are listed, so longer bonds may be left out.", "A shallow level's depth isn't the hybrid's own, since the model takes its mass and permittivity from the study in r²SCAN.", "The remaining notes are on the crystal's structure and ground state.", "r²SCAN+rVV10 puts Cu's and Ag's filled d levels too high, so such a compound's gap is typically 0.6 to 1.1 eV too narrow, and can close.", "With spin–orbit coupling a gap in r²SCAN+rVV10 is usually too narrow, so it needn't be nearer the real one than the gap without."], "caution": "Some of these results are doubtful; see the notes after them.", "values": {"host_band_gap_eV": 1.67, "stable_charges": [0, -1], "transition_levels": [{"charges": "0/-1", "above_valence_band_eV": 0.03, "below_conduction_band_eV": 1.64, "kind": "shallow acceptor"}]}, "structure": {"cell": {"a": 35.382, "b": 5.875, "c": 5.86, "beta": 99.27}, "sites": [["Cu", "4c", 0.0363, 0, 0.2854], ["Cu", "4c", 0.1253, 0.5145, 0.3844], ["Cu", "4c", 0.2057, 0.5201, 0.9399], ["Ga", "4c", 0.0385, 0.498, 0.7887], ["Ga", "4c", 0.1246, 0.9961, 0.865], ["Ga", "4c", 0.2066, 0.9907, 0.4686], ["Te", "4c", 0.0812, 0.2501, 0.5629], ["Te", "4c", 0.0811, 0.7529, 0.0913], ["Te", "4c", 0.1663, 0.2633, 0.1652], ["Te", "4c", 0.2499, 0.2538, 0.7637], ["Se", "2a", 0, 0.2501, 0], ["Se", "2b", 0, 0.7478, 0.5], ["Se", "4c", 0.1649, 0.7494, 0.6637]], "relaxed_in": "r²SCAN+rVV10", "starting_structure": "a calculated one from the Materials Project"}, "ground_state": {"method": "r²SCAN+rVV10", "program": "our DFT code", "energy_above_hull_meV_per_atom": 17, "magnetic_order": "none"}, "notes_on_the_results": {"notes": ["Charges from +1 to −1 were calculated, in a supercell of 96 atoms whose images lie 11.7 Å apart. There, at one mean-value k-point, away from Γ, VASP relaxed ten defect structures with PBEsol, and then, with r²SCAN+rVV10, the best at each charge that the defect held. A relaxation stops, often at its first step in the second functional, once it is predicted to gain under 4 meV more in the first or 8 meV in the second, and that gain is counted. One that runs out of steps may have up to 50 meV left. The size correction (after Kumagai and Oba) uses a static permittivity of 12.6 to 13.5 by axis. Of three sites it is on the one that is lowest at a charge of −1, by 0.00 and 0.17 eV in PBEsol. Its other charges were started only there, and on another site its levels may differ. Of the four sites that Te has, only three were calculated.", "VASP then ran DD-RSH-CAM on two of the defect's structures and on the perfect cell, with the atoms held. Those are the states that were stable in r²SCAN or might become so, and the hybrid hasn't tested any other charge. The valence-band top is the perfect cell's highest level, moved by r²SCAN's step from its k-point to the true top, and the gap of 1.7 eV is DD-RSH-CAM's by our DFT code. These values leave out spin–orbit coupling, which narrows the ground state's gap by 0.13 eV. DD-RSH-CAM's share of exact exchange falls from 100% at short range to 9% at long range, which is the inverse of the crystal's electronic permittivity, and is half way between at 0.4 Å. In our tests DD-RSH-CAM gives Cu₂O its measured gap, but makes those of CuCl, CuBr and CuI 0.5 to 0.8 eV too wide.", "As the Fermi level rises through the gap, the defect's charge goes from 0 to −1. (0/−1) is shallow: no deeper state of its hole was found, and a hydrogen-like model with a calculated band mass of 0.36 free-electron masses binds it by roughly 0.029 eV. No positive state was found to be stable in the gap.", "Counting from the valence-band top, the study from r²SCAN+rVV10's energies, in HSE06's gap of 1.3 eV, has (0/−1) shallow, about 0.029 eV from the valence-band top by a hydrogen-like model.", "At a charge of −1, it has 2 Ga at 1.92 Å and 2 Cu at 1.96 Å, where Te had 2 Cu at 2.55 Å and 2 Ga at 2.61 Å, and lies 0.3 Å off the site, and 2 Cu atoms have moved 0.7 to 0.8 Å towards the defect's site.", "In DD-RSH-CAM some of the charge is in a band at a charge of 0, so that state is left out.", "At a charge of −1, DD-RSH-CAM leaves a force of 1.1 eV/Å, net of any in the perfect cell, on an atom, so that state might gain up to some tenths of an eV by relaxing.", "These further numbers aren't settled. A state at a charge of 0 isn't counted, since some of the charge is in a band. If it is counted, then by DD-RSH-CAM's own states, at 0 and −1, (0/−1) lies 0.03 eV inside the valence band. The energy of so spread a hole depends on the cell. At its one k-point, the perfect crystal's highest filled level lies 0.15 eV below the valence-band top, and the hole gains up to 0.12 eV by exchange with itself.", "The remaining notes are on the crystal's structure and ground state.", "The ground state's band edges weren't searched for again with spin–orbit coupling, so its gap with that may be too wide."]}, "run_times": {"this_property": ["Our DFT code, r²SCAN DFPT permittivity and Born charges with their ground state (24 atoms, 80 k-points, further k-points of its own for the field's response): 5.4 min on 16 vCPUs (AMD EPYC).", "Our DFT code, RPA@r²SCAN dielectric matrix at one q-point with its ground state (24 atoms, 4 k-points, 2,507 empty bands, 100 eV screening cutoff): 5.2 min on 16 vCPUs (Intel Xeon).", "Our DFT code, DD-RSH-CAM single point (24 atoms, 25 k-points): 5.4 min on 32 vCPUs (Intel Xeon).", "Our DFT code, DD-RSH-CAM's screened stand-in single point with band energies (24 atoms, 25 k-points, bands at 1 k-point): 6.2 min on 32 vCPUs (Intel Xeon).", "Our DFT code, r²SCAN single point (24 atoms, 20 k-points): 29 s on 4 vCPUs (AMD EPYC 9R45).", "Our DFT code, r²SCAN single point (24 atoms, 80 k-points): 26 s on 16 vCPUs (AMD EPYC).", "Our DFT code, r²SCAN single point with band energies, 3 runs (24 atoms): from 54 s (35 k-points, bands at 4 k-points) to 5.1 min (42 k-points, bands at 62 k-points) on 4 vCPUs (Intel Xeon), summing to 7.1 min.", "Our DFT code, HSE06 single point with band energies (24 atoms, 25 k-points, bands at 1 k-point): 7.7 min on 32 vCPUs (Intel Xeon).", "Our DFT code, r²SCAN DFPT Γ-point phonons, permittivity and Born charges with their ground state (24 atoms, 80 k-points, further k-points of its own for the field's response): 12 min on 16 vCPUs (AMD EPYC).", "pydefect, finite-size charge corrections, 10 runs: 2 to 4 s each on 4 vCPUs, summing to 28 s.", "Its runs, timed or not, include those on the perfect crystal, and the semilocal search for the defect's structures."]}}